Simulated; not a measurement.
{"material": "amorphous Ti₅₉Al₂₉Ta₁₂ oxide", "nominal_atomic_percent": {"Al": 9.95, "O": 65.69, "Ta": 4.12, "Ti": 20.24}, "how_its_cells_were_made": "The learned potential PET-MAD-S 1.6 cooled 6 melts of about 100 atoms (starting temperature 3000 to 3300 K) at 65 to 72 K/ps, with its pressure corrected to DFT's, to 45% of their starting temperature, and then to 300 K in a few ps. VASP, in r²SCAN+rVV10 without spin, then relaxed each glass's atoms and volume at 0 K. Springs kept the hot anions from pairing. So fast a quench leaves more disorder than a real glass has, and the composition may really crystallise or unmix.", "cell": "Number 2 of 6. One cell's values scatter about the glass's.", "atoms_in_the_cell": {"Al": 10, "O": 65, "Ta": 4, "Ti": 20}, "structure": {"method": "A learned potential's quench, last relaxed in r²SCAN+rVV10 by our DFT code.", "cubic_cell_side_angstrom": 10.43, "positions_angstrom": {"Al": [[9.11, 0.41, 2.18], [5.81, 2.96, 10.24], [2.69, 7.49, 5.63], [5.55, 6.48, 6.89], [8.35, 6.25, 6.43], [7.79, 3.75, 7.65], [0.7, 2.27, 4.28], [0.06, 8.04, 7.81], [9.58, 10.28, 10.02], [3.93, 8.83, 0.25]], "O": [[9.2, 2.6, 8.45], [7.44, 4.71, 4.34], [0.11, 8.84, 9.4], [8.01, 9.6, 9.5], [4.55, 1.65, 5.46], [4.99, 5.48, 5.37], [2.25, 5.68, 6.56], [4.92, 4.5, 0.03], [4.27, 7.71, 6.43], [3.82, 8.09, 9.05], [1.24, 7.63, 2.49], [2.89, 8.76, 4.38], [7.26, 3.43, 9.42], [10.37, 1.58, 6.05], [7.56, 10.04, 2.52], [7.79, 10.17, 5.48], [9.92, 3.62, 4.64], [6.82, 5.46, 1.98], [2.32, 4.85, 9.29], [1.1, 2.46, 2.54], [5.93, 7.64, 3.26], [2.07, 5.06, 1.61], [6.63, 7.02, 10.36], [9.12, 4.68, 6.82], [1.68, 0.77, 4.5], [1.89, 3.59, 4.91], [0.49, 0.9, 9.41], [3.97, 0.9, 2.9], [9.52, 8.99, 4.13], [5.74, 0.34, 7.24], [8.88, 1.32, 0.62], [10.14, 9.49, 6.82], [9.48, 1.34, 3.64], [5.22, 9.73, 1.02], [4.01, 7.32, 1.22], [7.22, 2.55, 6.41], [6.03, 2.0, 1.2], [3.43, 10.19, 6.54], [2.55, 6.23, 4.31], [8.43, 7.37, 2.82], [8.99, 5.01, 10.28], [2.35, 9.62, 0.49], [4.37, 5.82, 8.14], [6.81, 1.91, 3.79], [8.78, 7.41, 7.75], [2.31, 1.59, 7.98], [1.85, 7.03, 10.2], [9.95, 6.93, 0.62], [0.46, 6.26, 8.35], [4.52, 5.45, 2.76], [6.93, 5.41, 7.32], [10.0, 5.51, 2.79], [6.18, 8.07, 7.8], [4.86, 2.51, 8.85], [8.51, 3.57, 1.92], [5.68, 9.97, 4.23], [2.9, 2.15, 0.28], [10.04, 6.51, 5.39], [3.75, 3.5, 6.97], [0.41, 3.55, 10.43], [1.78, 7.97, 7.16], [7.23, 7.22, 5.37], [0.9, 3.67, 7.4], [10.1, 9.71, 1.29], [3.97, 0.07, 9.01]], "Ta": [[7.32, 8.72, 4.04], [3.38, 0.1, 4.57], [8.26, 3.17, 3.71], [5.72, 0.53, 2.3]], "Ti": [[0.83, 8.34, 0.69], [0.46, 5.56, 10.0], [4.6, 9.21, 7.64], [6.03, 5.9, 3.82], [2.84, 6.41, 2.5], [10.15, 7.17, 3.6], [3.27, 4.57, 5.52], [0.42, 2.0, 7.75], [2.37, 0.73, 9.74], [4.1, 1.53, 7.37], [8.68, 5.77, 1.6], [5.45, 6.07, 0.93], [1.77, 3.28, 1.21], [3.88, 4.2, 8.75], [9.65, 10.35, 5.43], [7.52, 7.99, 9.01], [0.37, 4.7, 6.03], [8.95, 3.04, 10.29], [2.59, 6.74, 8.43], [6.42, 1.15, 5.64]]}}, "density": {"method": "The volume that VASP's r²SCAN+rVV10 gave after the learned potential's quench.", "known_error": "It was 4% from the measured density (root mean square) in 45 oxide glasses and dense films.", "g_per_cm3": 4.38}, "thermal_conductivity": {"method": "Calculated by the harmonic theory of Allen and Feldman, in r²SCAN+rVV10 without spin, by our plane-wave PAW DFT code. That relaxed the cell's atoms again at its volume, to 0.003 eV/Å, and found its force constants by perturbation theory, at 500 eV and Γ. They were interpolated to 4×4×4 wavevectors, with the long-ranged forces of the Born charges. A mode's diffusivity sums its couplings to the others by the heat flux, and we gave that sum's delta function a Gaussian's standard deviation of 1.3 meV, which is four spacings of the lower half of the modes. The modes have Bose–Einstein statistics, and the structure is frozen at every temperature. Anharmonicity, the long free paths of sound waves, any electrons' heat and a film's interfaces are left out.", "known_error": "It usually reads low, and it failed its check on films. For about 55 bulk oxide glasses at room temperature, it gave a median 0.8 of the measured value, and 0.65 to 1.1 for eight in ten. About a quarter of those were measured as diffusivities, which we multiplied by our own heat capacities. For 19 oxide and nitride films the median was 0.8 too, but that range was 0.5 to 1.6, and it predicted the changes between one laboratory's films no better than assuming none. In–Zn and In–Ga–Zn oxides read 0.45 to 0.75, and no oxide of Hf or Zr could be checked. Other temperatures are nearly unchecked, and the cold values can be much lower still, as Si₃N₄'s was at 100 K.", "at_300_k_w_per_m_k": 1.15, "along_x_y_and_z_at_300_k_w_per_m_k": [1.08, 1.26, 1.1], "by_temperature_w_per_m_k": {"100 K": 0.474, "150 K": 0.724, "200 K": 0.911, "250 K": 1.05, "300 K": 1.15, "400 K": 1.27, "500 K": 1.35, "600 K": 1.39}}, "dielectric_response": {"method": "Perturbation theory in r²SCAN+rVV10 by our DFT code, on a shifted 2×2×2 mesh, with the ions' part from the harmonic modes at Γ. One soft mode can dominate that part in a cell.", "known_error": "These weren't themselves checked against measurements. In 356 oxide cells both constants were a median 2% above those of a method in VASP, whose static constant erred by about 25% against measured oxides. That one was 1.6 to 1.8 times too high for five of nine films with much La or Zr, and only 0.4 to 0.6 of the four highest measured constants, those of Nb₂O₅, SrTa₂O₆, LaLuO₃ and a bismuth borate.", "electronic_dielectric_constant": 4.57, "static_dielectric_constant": 17.7, "mean_born_charges_e": {"Al": 3.35, "O": -2.35, "Ta": 5.75, "Ti": 4.82}}, "run_times": ["r²SCAN+rVV10 relaxation, perturbation theory with a field and Allen–Feldman sums in our DFT code (99 atoms): 687 s on 16 vCPUs (AMD EPYC)."]}